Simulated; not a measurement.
{"series": "F on the dangling bonds in a stack of Al₂O₃ on GaN(0001)", "what_changes": "the site", "about": "These values are gathered from the members' own records, and the series may have further members that aren't given here. A pair of members is compared in the methods that have both. The methods disagree on it if two put it in opposite orders, each by more than any stated margin, and it's otherwise too close to tell if one is within that margin. Signs are counted likewise. A percentage is null where the mean size is within the margin. Agreement between methods doesn't show that they're right.", "quantities": [{"quantity": "the binding energy against the free atoms or radicals, in eV, with the Fermi level at mid-gap in GaN", "methods_and_checks": ["Plane-wave PAW DFT, with waves that fade out about a cutoff of 510 eV and end at 561, the one k-point (¼, ¼, ¼) and 0.01 eV of Gaussian smearing. The meta-GGA r²SCAN and the screened hybrid HSE06 each relaxed all the atoms, at a fixed lattice. The learned potential PET-MAD proposed the forms. Each defect is in its lowest held charge, and a group such as OH is whole unless a note says otherwise. A layer's band edges are calculated apart, in the same functional on a k-mesh, and lined up by the potential at its inner atoms. They are the bulk material's, and lack a thin layer's confinement, though a monolayer's are those of the lone sheet. A crystal's have r²SCAN's shift from spin–orbit coupling, which nothing else has, and a glass's lie in the tails of its bands. Against 10 measured activation energies of H₂'s reaction with dangling bonds and of the H's loss, with zero-point terms, HSE06 was 0.35 eV off on average (16% of their size). That missed our marks, but beat predicting no change between like cases. The others' mean misses were: HISS 0.36 eV (17%), r²SCAN 0.39 eV (18%). At the Si and Ge of a channel, its barriers counted from H₂ in the gas were on average 0.33 eV too low (21%), and its energies to free an H atom 0.48 eV too high (18%). Some of the measured barriers count from H₂ dissolved in the oxide, which could move that first error by 0.1 eV (6%) either way. Those are all in Si, SiGe, SiC or SiO₂, and no other material's, passivant's or step's energy was checked. r²SCAN's anharmonic X–H stretches were on average 2.6% from 12 measured ones, some of them on free surfaces. That failed our check, as it did no better between like cases than predicting no change. Against 10 measured levels of dangling bonds at Si and SiC under SiO₂, HSE06 was 0.58 eV off on average (28% of the gap). That failed our check, as it did no better between like cases than predicting no change. On Si its +1/0 levels were on average 0.31 eV too low (28%), and its 0/−1 levels 0.13 eV too high (12%). On SiC those of a C adatom over a second-layer C, which may not be the measured centre, were 2.01 eV too high (62%). On the hollow site, which was tried afterwards, its +1/0 level was 0.43 eV too low (13%), and its 0/−1 level 0.92 eV too high (28%). Against 46 measured levels of main-group defects in bulk crystals, placed in the middle of such stacks' channels, HSE06 gave a value for 43, and was 0.13 eV off on average (7% of the gap). That missed our marks, but beat predicting no change between like cases. Against 24 measured levels of transition metals placed likewise, HSE06 was 0.18 eV off on average (13% of the gap). That passed our check. Against 9 measured levels in insulators, which are less surely assigned, HSE06 gave a value for 7, and was 0.54 eV off on average (8% of the insulator's calculated gap), mostly too low. That missed our marks, but beat predicting no change between like cases. Against 36 measured valence offsets at insulators, HSE06 was 0.73 eV off on average (36% of their size), mostly too low. That missed our marks, but beat predicting no change between like cases. HSE06's isotropic hyperfine couplings were a median of 22% from 9 measured ones. That missed our marks, but beat predicting no change between like cases. For Al₂O₃ on GaN(0001), the HSE06 barrier for holes from GaN into amorphous Al₂O₃, at its (0001) face, is 0.65 eV (60%) under the median of 5 laboratories' measurements, which span 1.4 eV. For Al₂O₃ on GaN(0001), the HSE06 barrier for holes from GaN into amorphous Al₂O₃, at its (000-1) face, is 0.56 eV (28%) under one laboratory's measurement. For Al₂O₃ on GaN(0001), the HSE06 barrier for electrons from GaN into amorphous Al₂O₃, at its (0001) face, is 0.40 eV (18%) under one laboratory's measurement. On Al₂O₃ on GaN(0001): The disorder of so small a cell leaves a built-in field of about 0.9 V/nm in the film, in HSE06, which shifts its levels with depth. The Al₂O₃ has partly ordered, following the crystal, with its O in five planes, so it is no true glass, though its band edges are taken as the glass's."], "members": [{"member": "a dangling bond on N, backed by three Ga, at H166, 1.2 Å into the GaN from interface 2, the N face, (000-1), of GaN under Al₂O₃", "note": "At mid-gap HSE06 has the charge −1 when bare, and −1 with the passivant. The stack was built round an H atom at this site, so a larger passivant may have less room than one that was there as the insulator grew. In HSE06's charge −1 the passivant has left the defect's own atoms, and bonds to Al188 and Al223. In HSE06's charge −2 the passivant has left the defect's own atoms, and bonds to Al188 and Al223. With the passivant: In HSE06's charge −1 and −2 every held start rebonded, so that the defect left the site at which it was made, or spread into the glass. A level to a charge that stayed includes that rearrangement, which needn't be undone when the carrier returns.", "HSE06": 3.01, "HISS": 3.23, "r²SCAN": 3.4}, {"member": "a dangling bond on N, backed by three Ga, at H167, 1.3 Å into the GaN from interface 2, the N face, (000-1), of GaN under Al₂O₃", "note": "At mid-gap HSE06 has the charge −1 when bare, and −1 with the passivant. The stack was built round an H atom at this site, so a larger passivant may have less room than one that was there as the insulator grew. In HSE06's charge −1 the passivant has left the defect's own atoms, and bonds to Al223 and Al226. In HSE06's charge −2 the passivant has left the defect's own atoms, and bonds to Al223 and Al226. With the passivant: In HSE06's charge −1 and −2 every held start rebonded, so that the defect left the site at which it was made, or spread into the glass. A level to a charge that stayed includes that rearrangement, which needn't be undone when the carrier returns.", "HSE06": 2.31, "HISS": 2.51, "r²SCAN": 2.66}, {"member": "a dangling bond on N, backed by three Ga, at H168, 1.3 Å into the GaN from interface 2, the N face, (000-1), of GaN under Al₂O₃", "note": "At mid-gap HSE06 has the charge −1 when bare, and −1 with the passivant. The stack was built round an H atom at this site, so a larger passivant may have less room than one that was there as the insulator grew. In HSE06's charge −1 the passivant has left the defect's own atoms, and bonds to Al179 and Al259. In HSE06's charge −2 the passivant has left the defect's own atoms, and bonds to Al179 and Al259. With the passivant: In HSE06's charge −1 and −2 every held start rebonded, so that the defect left the site at which it was made, or spread into the glass. A level to a charge that stayed includes that rearrangement, which needn't be undone when the carrier returns.", "HSE06": 2.52, "HISS": 2.67, "r²SCAN": 2.86}], "agreement": {"margin": 0.05, "all methods": {"on_each_member's_sign": {"agree": 3, "disagree": 0}, "on_each_pair's_order": {"agree": 3, "disagree": 0}}, "HISS against HSE06": {"on_each_member's_sign": {"agree": 3, "disagree": 0}, "on_each_pair's_order": {"agree": 3, "disagree": 0}, "mean_difference": 0.19, "mean_absolute_difference_as_percent_of_the_mean_size": 7.3, "mean_absolute_difference_in_changes_between_members_as_percent_of_their_mean_size": 10.0}, "r²SCAN against HSE06": {"on_each_member's_sign": {"agree": 3, "disagree": 0}, "on_each_pair's_order": {"agree": 3, "disagree": 0}, "mean_difference": 0.36, "mean_absolute_difference_as_percent_of_the_mean_size": 13.8, "mean_absolute_difference_in_changes_between_members_as_percent_of_their_mean_size": 7.1}}}, {"quantity": "the energy that passivation takes up, in eV, with atoms exchanged with their elements and the Fermi level at mid-gap in GaN", "methods_and_checks": ["Plane-wave PAW DFT, with waves that fade out about a cutoff of 510 eV and end at 561, the one k-point (¼, ¼, ¼) and 0.01 eV of Gaussian smearing. The meta-GGA r²SCAN and the screened hybrid HSE06 each relaxed all the atoms, at a fixed lattice. The learned potential PET-MAD proposed the forms. Each defect is in its lowest held charge, and a group such as OH is whole unless a note says otherwise. A layer's band edges are calculated apart, in the same functional on a k-mesh, and lined up by the potential at its inner atoms. They are the bulk material's, and lack a thin layer's confinement, though a monolayer's are those of the lone sheet. A crystal's have r²SCAN's shift from spin–orbit coupling, which nothing else has, and a glass's lie in the tails of its bands. Against 10 measured activation energies of H₂'s reaction with dangling bonds and of the H's loss, with zero-point terms, HSE06 was 0.35 eV off on average (16% of their size). That missed our marks, but beat predicting no change between like cases. The others' mean misses were: HISS 0.36 eV (17%), r²SCAN 0.39 eV (18%). At the Si and Ge of a channel, its barriers counted from H₂ in the gas were on average 0.33 eV too low (21%), and its energies to free an H atom 0.48 eV too high (18%). Some of the measured barriers count from H₂ dissolved in the oxide, which could move that first error by 0.1 eV (6%) either way. Those are all in Si, SiGe, SiC or SiO₂, and no other material's, passivant's or step's energy was checked. r²SCAN's anharmonic X–H stretches were on average 2.6% from 12 measured ones, some of them on free surfaces. That failed our check, as it did no better between like cases than predicting no change. Against 10 measured levels of dangling bonds at Si and SiC under SiO₂, HSE06 was 0.58 eV off on average (28% of the gap). That failed our check, as it did no better between like cases than predicting no change. On Si its +1/0 levels were on average 0.31 eV too low (28%), and its 0/−1 levels 0.13 eV too high (12%). On SiC those of a C adatom over a second-layer C, which may not be the measured centre, were 2.01 eV too high (62%). On the hollow site, which was tried afterwards, its +1/0 level was 0.43 eV too low (13%), and its 0/−1 level 0.92 eV too high (28%). Against 46 measured levels of main-group defects in bulk crystals, placed in the middle of such stacks' channels, HSE06 gave a value for 43, and was 0.13 eV off on average (7% of the gap). That missed our marks, but beat predicting no change between like cases. Against 24 measured levels of transition metals placed likewise, HSE06 was 0.18 eV off on average (13% of the gap). That passed our check. Against 9 measured levels in insulators, which are less surely assigned, HSE06 gave a value for 7, and was 0.54 eV off on average (8% of the insulator's calculated gap), mostly too low. That missed our marks, but beat predicting no change between like cases. Against 36 measured valence offsets at insulators, HSE06 was 0.73 eV off on average (36% of their size), mostly too low. That missed our marks, but beat predicting no change between like cases. HSE06's isotropic hyperfine couplings were a median of 22% from 9 measured ones. That missed our marks, but beat predicting no change between like cases. For Al₂O₃ on GaN(0001), the HSE06 barrier for holes from GaN into amorphous Al₂O₃, at its (0001) face, is 0.65 eV (60%) under the median of 5 laboratories' measurements, which span 1.4 eV. For Al₂O₃ on GaN(0001), the HSE06 barrier for holes from GaN into amorphous Al₂O₃, at its (000-1) face, is 0.56 eV (28%) under one laboratory's measurement. For Al₂O₃ on GaN(0001), the HSE06 barrier for electrons from GaN into amorphous Al₂O₃, at its (0001) face, is 0.40 eV (18%) under one laboratory's measurement. On Al₂O₃ on GaN(0001): The disorder of so small a cell leaves a built-in field of about 0.9 V/nm in the film, in HSE06, which shifts its levels with depth. The Al₂O₃ has partly ordered, following the crystal, with its O in five planes, so it is no true glass, though its band edges are taken as the glass's."], "members": [{"member": "a dangling bond on N, backed by three Ga, at H166, 1.2 Å into the GaN from interface 2, the N face, (000-1), of GaN under Al₂O₃", "note": "At mid-gap HSE06 has the charge −1 when bare, and −1 with the passivant. The stack was built round an H atom at this site, so a larger passivant may have less room than one that was there as the insulator grew. In HSE06's charge −1 the passivant has left the defect's own atoms, and bonds to Al188 and Al223. In HSE06's charge −2 the passivant has left the defect's own atoms, and bonds to Al188 and Al223. With the passivant: In HSE06's charge −1 and −2 every held start rebonded, so that the defect left the site at which it was made, or spread into the glass. A level to a charge that stayed includes that rearrangement, which needn't be undone when the carrier returns.", "HSE06": -2.24, "HISS": -2.58, "r²SCAN": -2.54}, {"member": "a dangling bond on N, backed by three Ga, at H167, 1.3 Å into the GaN from interface 2, the N face, (000-1), of GaN under Al₂O₃", "note": "At mid-gap HSE06 has the charge −1 when bare, and −1 with the passivant. The stack was built round an H atom at this site, so a larger passivant may have less room than one that was there as the insulator grew. In HSE06's charge −1 the passivant has left the defect's own atoms, and bonds to Al223 and Al226. In HSE06's charge −2 the passivant has left the defect's own atoms, and bonds to Al223 and Al226. With the passivant: In HSE06's charge −1 and −2 every held start rebonded, so that the defect left the site at which it was made, or spread into the glass. A level to a charge that stayed includes that rearrangement, which needn't be undone when the carrier returns.", "HSE06": -1.53, "HISS": -1.86, "r²SCAN": -1.81}, {"member": "a dangling bond on N, backed by three Ga, at H168, 1.3 Å into the GaN from interface 2, the N face, (000-1), of GaN under Al₂O₃", "note": "At mid-gap HSE06 has the charge −1 when bare, and −1 with the passivant. The stack was built round an H atom at this site, so a larger passivant may have less room than one that was there as the insulator grew. In HSE06's charge −1 the passivant has left the defect's own atoms, and bonds to Al179 and Al259. In HSE06's charge −2 the passivant has left the defect's own atoms, and bonds to Al179 and Al259. With the passivant: In HSE06's charge −1 and −2 every held start rebonded, so that the defect left the site at which it was made, or spread into the glass. A level to a charge that stayed includes that rearrangement, which needn't be undone when the carrier returns.", "HSE06": -1.74, "HISS": -2.02, "r²SCAN": -2.01}], "agreement": {"margin": 0.05, "all methods": {"on_each_member's_sign": {"agree": 3, "disagree": 0}, "on_each_pair's_order": {"agree": 3, "disagree": 0}}, "HISS against HSE06": {"on_each_member's_sign": {"agree": 3, "disagree": 0}, "on_each_pair's_order": {"agree": 3, "disagree": 0}, "mean_difference": -0.317, "mean_absolute_difference_as_percent_of_the_mean_size": 17.2, "mean_absolute_difference_in_changes_between_members_as_percent_of_their_mean_size": 8.5}, "r²SCAN against HSE06": {"on_each_member's_sign": {"agree": 3, "disagree": 0}, "on_each_pair's_order": {"agree": 3, "disagree": 0}, "mean_difference": -0.283, "mean_absolute_difference_as_percent_of_the_mean_size": 15.4, "mean_absolute_difference_in_changes_between_members_as_percent_of_their_mean_size": 4.2}}}, {"quantity": "the level 0/−1 with the passivant, in eV over the valence edge of GaN", "methods_and_checks": ["Plane-wave PAW DFT, with waves that fade out about a cutoff of 510 eV and end at 561, the one k-point (¼, ¼, ¼) and 0.01 eV of Gaussian smearing. The meta-GGA r²SCAN and the screened hybrid HSE06 each relaxed all the atoms, at a fixed lattice. The learned potential PET-MAD proposed the forms. Each defect is in its lowest held charge, and a group such as OH is whole unless a note says otherwise. A layer's band edges are calculated apart, in the same functional on a k-mesh, and lined up by the potential at its inner atoms. They are the bulk material's, and lack a thin layer's confinement, though a monolayer's are those of the lone sheet. A crystal's have r²SCAN's shift from spin–orbit coupling, which nothing else has, and a glass's lie in the tails of its bands. Against 10 measured activation energies of H₂'s reaction with dangling bonds and of the H's loss, with zero-point terms, HSE06 was 0.35 eV off on average (16% of their size). That missed our marks, but beat predicting no change between like cases. The others' mean misses were: HISS 0.36 eV (17%), r²SCAN 0.39 eV (18%). At the Si and Ge of a channel, its barriers counted from H₂ in the gas were on average 0.33 eV too low (21%), and its energies to free an H atom 0.48 eV too high (18%). Some of the measured barriers count from H₂ dissolved in the oxide, which could move that first error by 0.1 eV (6%) either way. Those are all in Si, SiGe, SiC or SiO₂, and no other material's, passivant's or step's energy was checked. r²SCAN's anharmonic X–H stretches were on average 2.6% from 12 measured ones, some of them on free surfaces. That failed our check, as it did no better between like cases than predicting no change. Against 10 measured levels of dangling bonds at Si and SiC under SiO₂, HSE06 was 0.58 eV off on average (28% of the gap). That failed our check, as it did no better between like cases than predicting no change. On Si its +1/0 levels were on average 0.31 eV too low (28%), and its 0/−1 levels 0.13 eV too high (12%). On SiC those of a C adatom over a second-layer C, which may not be the measured centre, were 2.01 eV too high (62%). On the hollow site, which was tried afterwards, its +1/0 level was 0.43 eV too low (13%), and its 0/−1 level 0.92 eV too high (28%). Against 46 measured levels of main-group defects in bulk crystals, placed in the middle of such stacks' channels, HSE06 gave a value for 43, and was 0.13 eV off on average (7% of the gap). That missed our marks, but beat predicting no change between like cases. Against 24 measured levels of transition metals placed likewise, HSE06 was 0.18 eV off on average (13% of the gap). That passed our check. Against 9 measured levels in insulators, which are less surely assigned, HSE06 gave a value for 7, and was 0.54 eV off on average (8% of the insulator's calculated gap), mostly too low. That missed our marks, but beat predicting no change between like cases. Against 36 measured valence offsets at insulators, HSE06 was 0.73 eV off on average (36% of their size), mostly too low. That missed our marks, but beat predicting no change between like cases. HSE06's isotropic hyperfine couplings were a median of 22% from 9 measured ones. That missed our marks, but beat predicting no change between like cases. For Al₂O₃ on GaN(0001), the HSE06 barrier for holes from GaN into amorphous Al₂O₃, at its (0001) face, is 0.65 eV (60%) under the median of 5 laboratories' measurements, which span 1.4 eV. For Al₂O₃ on GaN(0001), the HSE06 barrier for holes from GaN into amorphous Al₂O₃, at its (000-1) face, is 0.56 eV (28%) under one laboratory's measurement. For Al₂O₃ on GaN(0001), the HSE06 barrier for electrons from GaN into amorphous Al₂O₃, at its (0001) face, is 0.40 eV (18%) under one laboratory's measurement. On Al₂O₃ on GaN(0001): The disorder of so small a cell leaves a built-in field of about 0.9 V/nm in the film, in HSE06, which shifts its levels with depth. The Al₂O₃ has partly ordered, following the crystal, with its O in five planes, so it is no true glass, though its band edges are taken as the glass's."], "members": [{"member": "a dangling bond on N, backed by three Ga, at H166, 1.2 Å into the GaN from interface 2, the N face, (000-1), of GaN under Al₂O₃", "note": "The stack was built round an H atom at this site, so a larger passivant may have less room than one that was there as the insulator grew. In HSE06's charge −1 the passivant has left the defect's own atoms, and bonds to Al188 and Al223. In HSE06's charge −2 the passivant has left the defect's own atoms, and bonds to Al188 and Al223. With the passivant: In HSE06's charge −1 and −2 every held start rebonded, so that the defect left the site at which it was made, or spread into the glass. A level to a charge that stayed includes that rearrangement, which needn't be undone when the carrier returns.", "HSE06": 0.91, "HISS": 1.07, "TASK": 0.11, "r²SCAN": 0.14}, {"member": "a dangling bond on N, backed by three Ga, at H167, 1.3 Å into the GaN from interface 2, the N face, (000-1), of GaN under Al₂O₃", "note": "The stack was built round an H atom at this site, so a larger passivant may have less room than one that was there as the insulator grew. In HSE06's charge −1 the passivant has left the defect's own atoms, and bonds to Al223 and Al226. In HSE06's charge −2 the passivant has left the defect's own atoms, and bonds to Al223 and Al226. With the passivant: In HSE06's charge −1 and −2 every held start rebonded, so that the defect left the site at which it was made, or spread into the glass. A level to a charge that stayed includes that rearrangement, which needn't be undone when the carrier returns.", "HSE06": 1.46, "HISS": 1.64, "TASK": 0.69, "r²SCAN": 0.69}, {"member": "a dangling bond on N, backed by three Ga, at H168, 1.3 Å into the GaN from interface 2, the N face, (000-1), of GaN under Al₂O₃", "note": "The stack was built round an H atom at this site, so a larger passivant may have less room than one that was there as the insulator grew. In HSE06's charge −1 the passivant has left the defect's own atoms, and bonds to Al179 and Al259. In HSE06's charge −2 the passivant has left the defect's own atoms, and bonds to Al179 and Al259. With the passivant: In HSE06's charge −1 and −2 every held start rebonded, so that the defect left the site at which it was made, or spread into the glass. A level to a charge that stayed includes that rearrangement, which needn't be undone when the carrier returns.", "HSE06": 1.29, "HISS": 1.52, "TASK": 0.45, "r²SCAN": 0.53}], "agreement": {"margin": 0.05, "HISS against HSE06": {"on_each_member's_sign": {"agree": 3, "disagree": 0}, "on_each_pair's_order": {"agree": 3, "disagree": 0}, "mean_difference": 0.19, "mean_absolute_difference_as_percent_of_the_mean_size": 15.6, "mean_absolute_difference_in_changes_between_members_as_percent_of_their_mean_size": 12.7}, "TASK against HSE06": {"on_each_member's_sign": {"agree": 3, "disagree": 0}, "on_each_pair's_order": {"agree": 3, "disagree": 0}, "mean_difference": -0.803, "mean_absolute_difference_as_percent_of_the_mean_size": 65.8, "mean_absolute_difference_in_changes_between_members_as_percent_of_their_mean_size": 12.7}, "r²SCAN against HSE06": {"on_each_member's_sign": {"agree": 3, "disagree": 0}, "on_each_pair's_order": {"agree": 3, "disagree": 0}, "mean_difference": -0.767, "mean_absolute_difference_as_percent_of_the_mean_size": 62.8, "mean_absolute_difference_in_changes_between_members_as_percent_of_their_mean_size": 1.8}}}, {"quantity": "the level −1/−2 with the passivant, in eV over the valence edge of GaN", "methods_and_checks": ["Plane-wave PAW DFT, with waves that fade out about a cutoff of 510 eV and end at 561, the one k-point (¼, ¼, ¼) and 0.01 eV of Gaussian smearing. The meta-GGA r²SCAN and the screened hybrid HSE06 each relaxed all the atoms, at a fixed lattice. The learned potential PET-MAD proposed the forms. Each defect is in its lowest held charge, and a group such as OH is whole unless a note says otherwise. A layer's band edges are calculated apart, in the same functional on a k-mesh, and lined up by the potential at its inner atoms. They are the bulk material's, and lack a thin layer's confinement, though a monolayer's are those of the lone sheet. A crystal's have r²SCAN's shift from spin–orbit coupling, which nothing else has, and a glass's lie in the tails of its bands. Against 10 measured activation energies of H₂'s reaction with dangling bonds and of the H's loss, with zero-point terms, HSE06 was 0.35 eV off on average (16% of their size). That missed our marks, but beat predicting no change between like cases. The others' mean misses were: HISS 0.36 eV (17%), r²SCAN 0.39 eV (18%). At the Si and Ge of a channel, its barriers counted from H₂ in the gas were on average 0.33 eV too low (21%), and its energies to free an H atom 0.48 eV too high (18%). Some of the measured barriers count from H₂ dissolved in the oxide, which could move that first error by 0.1 eV (6%) either way. Those are all in Si, SiGe, SiC or SiO₂, and no other material's, passivant's or step's energy was checked. r²SCAN's anharmonic X–H stretches were on average 2.6% from 12 measured ones, some of them on free surfaces. That failed our check, as it did no better between like cases than predicting no change. Against 10 measured levels of dangling bonds at Si and SiC under SiO₂, HSE06 was 0.58 eV off on average (28% of the gap). That failed our check, as it did no better between like cases than predicting no change. On Si its +1/0 levels were on average 0.31 eV too low (28%), and its 0/−1 levels 0.13 eV too high (12%). On SiC those of a C adatom over a second-layer C, which may not be the measured centre, were 2.01 eV too high (62%). On the hollow site, which was tried afterwards, its +1/0 level was 0.43 eV too low (13%), and its 0/−1 level 0.92 eV too high (28%). Against 46 measured levels of main-group defects in bulk crystals, placed in the middle of such stacks' channels, HSE06 gave a value for 43, and was 0.13 eV off on average (7% of the gap). That missed our marks, but beat predicting no change between like cases. Against 24 measured levels of transition metals placed likewise, HSE06 was 0.18 eV off on average (13% of the gap). That passed our check. Against 9 measured levels in insulators, which are less surely assigned, HSE06 gave a value for 7, and was 0.54 eV off on average (8% of the insulator's calculated gap), mostly too low. That missed our marks, but beat predicting no change between like cases. Against 36 measured valence offsets at insulators, HSE06 was 0.73 eV off on average (36% of their size), mostly too low. That missed our marks, but beat predicting no change between like cases. HSE06's isotropic hyperfine couplings were a median of 22% from 9 measured ones. That missed our marks, but beat predicting no change between like cases. For Al₂O₃ on GaN(0001), the HSE06 barrier for holes from GaN into amorphous Al₂O₃, at its (0001) face, is 0.65 eV (60%) under the median of 5 laboratories' measurements, which span 1.4 eV. For Al₂O₃ on GaN(0001), the HSE06 barrier for holes from GaN into amorphous Al₂O₃, at its (000-1) face, is 0.56 eV (28%) under one laboratory's measurement. For Al₂O₃ on GaN(0001), the HSE06 barrier for electrons from GaN into amorphous Al₂O₃, at its (0001) face, is 0.40 eV (18%) under one laboratory's measurement. On Al₂O₃ on GaN(0001): The disorder of so small a cell leaves a built-in field of about 0.9 V/nm in the film, in HSE06, which shifts its levels with depth. The Al₂O₃ has partly ordered, following the crystal, with its O in five planes, so it is no true glass, though its band edges are taken as the glass's."], "members": [{"member": "a dangling bond on N, backed by three Ga, at H166, 1.2 Å into the GaN from interface 2, the N face, (000-1), of GaN under Al₂O₃", "note": "The stack was built round an H atom at this site, so a larger passivant may have less room than one that was there as the insulator grew. In HSE06's charge −1 the passivant has left the defect's own atoms, and bonds to Al188 and Al223. In HSE06's charge −2 the passivant has left the defect's own atoms, and bonds to Al188 and Al223. With the passivant: In HSE06's charge −1 and −2 every held start rebonded, so that the defect left the site at which it was made, or spread into the glass. A level to a charge that stayed includes that rearrangement, which needn't be undone when the carrier returns.", "HSE06": 1.68, "HISS": 2.15, "TASK": 1.13, "r²SCAN": 1.15}, {"member": "a dangling bond on N, backed by three Ga, at H167, 1.3 Å into the GaN from interface 2, the N face, (000-1), of GaN under Al₂O₃", "note": "The stack was built round an H atom at this site, so a larger passivant may have less room than one that was there as the insulator grew. In HSE06's charge −1 the passivant has left the defect's own atoms, and bonds to Al223 and Al226. In HSE06's charge −2 the passivant has left the defect's own atoms, and bonds to Al223 and Al226. With the passivant: In HSE06's charge −1 and −2 every held start rebonded, so that the defect left the site at which it was made, or spread into the glass. A level to a charge that stayed includes that rearrangement, which needn't be undone when the carrier returns.", "HSE06": 1.97, "HISS": 2.47, "TASK": 1.43, "r²SCAN": 1.44}, {"member": "a dangling bond on N, backed by three Ga, at H168, 1.3 Å into the GaN from interface 2, the N face, (000-1), of GaN under Al₂O₃", "note": "The stack was built round an H atom at this site, so a larger passivant may have less room than one that was there as the insulator grew. In HSE06's charge −1 the passivant has left the defect's own atoms, and bonds to Al179 and Al259. In HSE06's charge −2 the passivant has left the defect's own atoms, and bonds to Al179 and Al259. With the passivant: In HSE06's charge −1 and −2 every held start rebonded, so that the defect left the site at which it was made, or spread into the glass. A level to a charge that stayed includes that rearrangement, which needn't be undone when the carrier returns.", "HSE06": 2.01, "HISS": 2.49, "TASK": 1.49, "r²SCAN": 1.49}], "agreement": {"margin": 0.05, "HISS against HSE06": {"on_each_member's_sign": {"agree": 3, "disagree": 0}, "on_each_pair's_order": {"agree": 2, "disagree": 0, "too_close_to_tell": 1}, "mean_difference": 0.483, "mean_absolute_difference_as_percent_of_the_mean_size": 25.6, "mean_absolute_difference_in_changes_between_members_as_percent_of_their_mean_size": 9.1}, "TASK against HSE06": {"on_each_member's_sign": {"agree": 3, "disagree": 0}, "on_each_pair's_order": {"agree": 2, "disagree": 0, "too_close_to_tell": 1}, "mean_difference": -0.537, "mean_absolute_difference_as_percent_of_the_mean_size": 28.4, "mean_absolute_difference_in_changes_between_members_as_percent_of_their_mean_size": 9.1}, "r²SCAN against HSE06": {"on_each_member's_sign": {"agree": 3, "disagree": 0}, "on_each_pair's_order": {"agree": 2, "disagree": 0, "too_close_to_tell": 1}, "mean_difference": -0.527, "mean_absolute_difference_as_percent_of_the_mean_size": 27.9, "mean_absolute_difference_in_changes_between_members_as_percent_of_their_mean_size": 3.0}}}]}